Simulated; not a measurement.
{"film": "amorphous In–Ga–Zn oxide (In:Ga:Zn = 4:1:1)", "defect": "one added H", "series": "Added H atoms in amorphous In–Ga–Zn oxide (In:Ga:Zn = 4:1:1), from site to site", "method": "Plane-wave PAW DFT in our DFT code, at the one k-point (¼, ¼, ¼) and at the film's own fixed lattice. r²SCAN found the structures, with the middle of a smooth cutoff at 330 eV in the searches and then at 540 eV. HSE06, DD-PBE0 and HISS are single points at those structures, at 510 eV. DD-PBE0 has 1/ε∞ = 0.257 of exact exchange, by the film's calculated ε∞, and HISS is a double range-separated hybrid. An even number of electrons was relaxed without spin, and then tested for a lower magnetic state in r²SCAN, but in the hybrids only at saddles with a narrow gap. \"HSE06, relaxed\" is no single point, but has each structure converged again in HSE06. At each charge DFT relaxed starting structures about the site, and for a full shell that stayed there a learned potential proposed more. The lowest form at the site was taken, which needn't be the lowest in the cell. Where hops were searched, it then settled, step by step, into any lower minimum that it reaches with its electrons kept, either over less than 0.2 eV or, if that minimum is no hop away, by a way no higher than its lowest hop. Values are for the settled form unless they say otherwise. H was searched throughout one sphere, of radius 3.5 Å about an O, so its forms lie at different places. At +1 it's a hydroxyl. At −1 it was searched as H⁻ on metal, and separately as a hydroxyl beside two electrons that metals trap within 4.2 Å of the H, and a level takes the lower of those in each method unless it says otherwise. That second search mostly began by drawing two metals together as the O between them made way. It had no learned potential, hops or settling, so how fast its form arises is unknown, and charge 0 wasn't started from it. A hop moves an O or H by over 1.5 Å to another site, or changes what an H is bonded to. It keeps any trapped electrons at every minimum and saddle on its way, and in r²SCAN has a barrier back of at least 0.15 eV. Its barrier is r²SCAN's highest saddle over the start, with no zero-point energy or correction for images. Where it has several, those within 0.1 eV of that one were tested too, and some lower ones, as where its prefactor is large. Its rate adds the waiting time over any of them that lengthens the wait by a quarter or more in some method. An untested one may still be the slowest. A rate is along that one way, and counts no time in any minimum but the start. A hop's end may fall further. A single hop may be undone, so these aren't the activation energies of diffusion. Climbing-image nudged elastic bands (NEBs) ran towards the likeliest neighbouring minima. A saddle was sought at each hump, and any that converged was relaxed down both sides, until saddles, or NEBs with no hump, joined the two ends, or a few rounds had run. The lowest hops found are given, with each sort of end in turn. Rates are from harmonic transition-state theory with quantum modes and no thermal expansion, times Skodje and Truhlar's tunnelling factor for a parabolic barrier. A prefactor is one saddle's rate divided by exp(−barrier/kT), so it includes the zero-point energy, which the barrier leaves out. Every method's rate has r²SCAN's prefactor, in which any other mode within 15 cm⁻¹ of zero counts as 15. The modes are the whole cell's, at the lower cutoff. Structures and charges are r²SCAN's. In, Ga and Zn count as bonded to O within 2.65, 2.35 and 2.5 Å, and to H within 2.45, 2.2 and 2.25. A bond to O is broken or made if it passes that by 0.15 Å on both sides. Coordinates are in Å from the O, the vacant site, the H or the middle of two H.", "film's_making": "The film is modelled by 7 cubic, periodic and stoichiometric cells of 174 atoms, with no surface and no hydrogen of their own. A learned potential cooled each from a melt, at 10 K/ps from 1,900 to 700 K, at no pressure. 1 more of this film's cells was dropped for beginning to crystallise. r²SCAN relaxed the cells to zero pressure, though a cube keeps a shear stress of about 1 GPa, and aged them: it put a vacancy (neutral, and +2) or a proton at each O, or a hydride beside each metal atom, relaxed, undid that and relaxed again, and kept any form that was over 0.04 eV lower with no O–O or metal–metal bond. A wider search can still find lower ones. A sputtered or ALD film isn't made so, and its structure may differ.", "known_errors": "At 34 sites r²SCAN's search was repeated with twice the effort and another seed. Of their 50 lowest barriers, 37 stayed within 0.05 eV. The rest moved by a median of 24%, and three several-fold, mostly as the defect began in another form. At the full cutoff and with opposite finite differences, 12 hops' r²SCAN prefactors moved by 0.08 of a decade (root mean square; 20%), but the harmonic approximation itself wasn't tested. Converged again in cells eight times as large, in r²SCAN at the lower cutoff, 61 barriers moved by 0.10 eV (root mean square; 12% of their mean), and most where the defect rearranges the film widely. Nine more had saddles whose filled level lay over r²SCAN's conduction edge or within 0.3 eV of it, and at least four of those ionised. Even with their electrons kept at the defect, the nine fell by 25% on average (17% in HSE06 at those structures), and two by over 75%. At the same structures, 31 r²SCAN barriers differed in VASP by 0.05 eV (root mean square; 6%). Against the RPA at the same structures, 36 barriers of defects with H were on average 12% lower in r²SCAN, and 7 to 8% in HSE06 and DD-PBE0, while HISS's scattered by 12%. For 24 of bare vacancies, the root mean square difference was 5% in HSE06 and DD-PBE0, 10% in r²SCAN and 14% in HISS. ", "lab_check": "We found no measurement of single hops in a film, or of H⁻'s, so only H⁺'s long-range diffusion was tested. For H⁺ in crystalline In₂O₃, HSE06's diffusivity at 450 °C was 6 times the measured one, within our bar of 30 times, but its activation energy was 44% (0.21 eV) too high, which misses our bar of 25%. In amorphous InGaZnO₄, HSE06's diffusivity (a geometric mean of eight cells) was off from four measured ones by a factor of 12 (from the logarithms' root mean square), within the bar of 30, being about 12 times too low at 100 °C and 19 times too high at 400. Its activation energy was 54% (0.44 eV) over the slope through those four, which misses the bar of 25%, and the other methods' were 46 to 68% over. The search was widened after the first comparison, in which HSE06 had a factor of 14 and 61%. The four are from one study, by way of a later paper's figure, of films rich in H whose ratio we took to be 1:1:1, and don't lie on one line: deuterium's slope up to 200 °C is 0.89 eV, and H's from 300 °C is 1.29. In crystalline ZnO, where we set no bar as measured slopes disagree, HSE06's diffusivity at 300 °C was about 85 times two measured ones, which traps may lower. Models of films' anneals and transistors' drift that were built on like calculations have missed their tests against measurements.", "cell": {"atoms": "In48 Ga12 Zn12 O102", "side_Å": 13.24, "film's_density_g/cm³": 6.37}, "site": "cell 7, site 130, an O that was chosen at random, apart from its cell's others", "charges": [{"charge": "+1", "start": {"hydrogen_is": "a hydroxyl", "hydrogen": [{"nearest_O_Å": 1.023, "next_O_Å": 1.56, "between_those_O_Å": 2.57, "nearest_O's_metals": "Ga at 1.98 Å (4 O), Zn at 2.05 Å (4 O), In at 2.23 Å (6 O)", "Bader_charge_e": 0.63}]}, "search": "31 relaxations at neighbouring places, 46 NEBs and 46 saddles", "hops": [{"hop": "the proton moves to another O", "saddles_on_the_way": 1, "H_moves_Å": [1.81], "film's_change": {"furthest_move": "Zn by 1.06 Å", "move_over_0.5_Å": "1 Zn", "bonds_broken": "1 Zn–O", "bonds_made": "1 Zn–O"}, "saddle": {"its_unstable_mode_moves_most": "H", "hydrogen": [{"nearest_O_Å": 1.128, "next_O_Å": 1.38, "between_those_O_Å": 2.5, "nearest_O's_metals": "Ga at 1.90 Å (4 O), Zn at 2.12 Å (4 O), In at 2.37 Å (6 O)", "Bader_charge_e": 0.63}], "atoms_within_3.5_Å_of_the_moving_H_xyz": "H 0.00 0.00 0.00; O -0.34 -0.87 -0.63; O 0.23 1.06 0.84; Zn -1.31 0.59 -1.83; Ga -1.37 -2.07 0.43; In 1.63 0.15 2.13; O -2.40 1.32 -0.37; O 2.40 -1.25 0.72; O -2.30 -1.19 1.74; O -0.09 1.82 -2.63; In 1.55 2.78 0.43; In -1.47 2.71 1.28; In -0.42 -2.40 -2.44", "imaginary_wavenumber_cm⁻¹": 467}, "end": {"hydrogen_is": "a hydroxyl", "hydrogen": [{"nearest_O_Å": 0.978, "next_O_Å": 1.94, "between_those_O_Å": 2.9, "nearest_O's_metals": "In at 2.14 Å (5 O), In at 2.31 Å (6 O), In at 2.43 Å (6 O)", "Bader_charge_e": 0.61}]}, "end_over_the_start_eV": {"r²SCAN": 0.01, "HSE06": -0.01, "DD-PBE0": 0.0, "HISS": -0.02}, "barrier_eV": {"r²SCAN": 0.5, "HSE06": 0.59, "DD-PBE0": 0.6, "HISS": 0.73, "HSE06, relaxed": 0.58}, "barrier's_range_across_methods": {"eV": 0.22, "percent_of_their_mean": 37}, "zero-point_change_eV": -0.15, "rates": {"100 °C": {"prefactor_THz": 2600.0, "log10_of_the_rate_per_second": {"r²SCAN": 8.6, "HSE06": 7.5, "DD-PBE0": 7.3, "HISS": 5.6, "HSE06, relaxed": 7.6}, "range_in_decades": 3.0, "H's_rate_over_D's": 2.6}, "250 °C": {"prefactor_THz": 1000.0, "log10_of_the_rate_per_second": {"r²SCAN": 10.1, "HSE06": 9.3, "DD-PBE0": 9.2, "HISS": 8.0, "HSE06, relaxed": 9.4}, "range_in_decades": 2.1, "H's_rate_over_D's": 2.0}, "400 °C": {"prefactor_THz": 620.0, "log10_of_the_rate_per_second": {"r²SCAN": 11.0, "HSE06": 10.4, "DD-PBE0": 10.3, "HISS": 9.4, "HSE06, relaxed": 10.5}, "range_in_decades": 1.7, "H's_rate_over_D's": 1.7}}, "notes": ["At the end, relaxing in HSE06 led to another structure, with a move of 0.7 Å, so that has no value."]}, {"hop": "the proton moves to another O", "saddles_on_the_way": 2, "at_the_highest": "a rearrangement on the way", "H_moves_Å": [2.11], "film's_change": {"furthest_move": "Ga by 1.00 Å", "move_over_0.5_Å": "2 Ga, 4 O, 1 In and 1 Zn", "bonds_broken": "1 In–O, 2 Ga–O and 1 Zn–O", "bonds_made": "3 In–O, 2 Ga–O and 1 Zn–O"}, "saddle": {"its_unstable_mode_moves_most": "O", "hydrogen": [{"nearest_O_Å": 0.98, "next_O_Å": 1.92, "between_those_O_Å": 2.9, "nearest_O's_metals": "Zn at 2.00 Å (4 O), In at 2.15 Å (6 O)", "Bader_charge_e": 0.57}], "moving_O's_metals": "Ga at 1.86 Å (4 O), Ga at 1.92 Å (5 O)", "atoms_within_3.5_Å_of_the_moving_O_xyz": "O 0.00 0.00 0.00; Ga 0.16 -1.74 -0.61; Ga -1.16 1.49 -0.31; H 1.29 0.03 -1.42; Ga -1.75 -1.31 1.45; O -2.57 0.27 0.59; O -0.42 2.32 1.29; In 0.78 1.02 2.46; O -1.63 -2.31 -0.20; O 1.93 0.10 -2.16; O 1.78 -2.35 -0.02; O -0.18 2.66 -1.47; O -0.06 -2.02 -2.43; O 2.57 0.15 2.05; O -0.43 -2.54 2.06; Zn 1.55 2.06 -2.23; O 2.37 2.48 -0.39"}, "end": {"hydrogen_is": "a hydroxyl", "hydrogen": [{"nearest_O_Å": 1.006, "next_O_Å": 1.63, "between_those_O_Å": 2.6, "nearest_O's_metals": "Ga at 1.90 Å (4 O), Ga at 1.91 Å (5 O)", "Bader_charge_e": 0.61}]}, "end_over_the_start_eV": {"r²SCAN": 0.54, "HSE06": 0.68, "DD-PBE0": 0.69, "HISS": 0.84, "HSE06, relaxed": 0.67}, "barrier_eV": {"r²SCAN": 0.77, "HSE06": 0.9, "DD-PBE0": 0.9, "HISS": 1.05, "HSE06, relaxed": 0.84}, "barrier's_range_across_methods": {"eV": 0.28, "percent_of_their_mean": 32}, "notes": ["It has no rates, as the start or the saddle has another imaginary mode, or the saddle none."]}, {"hop": "the proton moves to another O", "saddles_on_the_way": 2, "H_moves_Å": [2.46], "film's_change": {"furthest_move": "O by 0.46 Å"}, "saddle": {"its_unstable_mode_moves_most": "H", "hydrogen": [{"nearest_O_Å": 1.151, "next_O_Å": 1.39, "between_those_O_Å": 2.53, "nearest_O's_metals": "Ga at 1.94 Å (4 O), In at 2.13 Å (5 O), In at 2.47 Å (6 O)", "Bader_charge_e": 0.62}], "atoms_within_3.5_Å_of_the_moving_H_xyz": "H 0.00 0.00 0.00; O 1.10 -0.06 -0.33; O -1.25 -0.11 0.61; In 2.03 0.64 1.44; Ga 1.73 1.28 -1.60; O -0.24 -2.69 0.30; In -2.31 -1.33 -0.74; In -0.41 -1.75 2.11; O -0.71 -1.54 -2.21; O 0.63 -0.15 2.79; In 1.13 -2.32 -1.32; Zn -2.26 1.56 0.98; O 0.27 1.30 -2.73; O -1.88 2.73 -0.56; O 1.62 2.88 -0.74", "imaginary_wavenumber_cm⁻¹": 674}, "end": {"hydrogen_is": "a hydroxyl", "hydrogen": [{"nearest_O_Å": 0.972, "next_O_Å": 2.57, "between_those_O_Å": 3.02, "nearest_O's_metals": "Ga at 1.99 Å (4 O), In at 2.17 Å (5 O), In at 2.48 Å (6 O)", "Bader_charge_e": 0.59}]}, "end_over_the_start_eV": {"r²SCAN": 0.49, "HSE06": 0.48, "DD-PBE0": 0.48, "HISS": 0.47, "HSE06, relaxed": 0.47}, "barrier_eV": {"r²SCAN": 0.92, "HSE06": 1.02, "DD-PBE0": 1.03, "HISS": 1.2, "HSE06, relaxed": 1.02}, "barrier's_range_across_methods": {"eV": 0.28, "percent_of_their_mean": 27}, "zero-point_change_eV": -0.12, "other_saddles_that_slow_it": [{"over_r²SCAN's_highest_eV": {"r²SCAN": -0.06, "HSE06": -0.08, "DD-PBE0": -0.09, "HISS": -0.13}, "imaginary_wavenumber_cm⁻¹": 83, "zero-point_change_eV": 0.0, "prefactor_THz": {"100 °C": 3.2, "250 °C": 3.6, "400 °C": 4.1}}], "rates": {"100 °C": {"prefactor_THz": 60.0, "log10_of_the_rate_per_second": {"r²SCAN": 0.8, "HSE06": -0.4, "DD-PBE0": -0.5, "HISS": -2.5, "HSE06, relaxed": -0.4}, "range_in_decades": 3.3, "H's_rate_over_D's": 1.2}, "250 °C": {"prefactor_THz": 26.0, "log10_of_the_rate_per_second": {"r²SCAN": 4.1, "HSE06": 3.2, "DD-PBE0": 3.2, "HISS": 1.7, "HSE06, relaxed": 3.2}, "range_in_decades": 2.4, "H's_rate_over_D's": 1.2}, "400 °C": {"prefactor_THz": 17.0, "log10_of_the_rate_per_second": {"r²SCAN": 6.0, "HSE06": 5.3, "DD-PBE0": 5.2, "HISS": 4.1, "HSE06, relaxed": 5.3}, "range_in_decades": 1.9, "H's_rate_over_D's": 1.2}}, "notes": ["Its rates, and H's over D's (in r²SCAN), count the other saddle given too, while the barrier and the prefactor beside them are those of r²SCAN's highest alone. A height over it is from single points at both saddles, as the search left them, with spin tested only at a narrow gap. Relaxed HSE06 takes HSE06's."]}], "notes": ["It also shifts to and from a neighbouring place, over less than 0.2 eV and with too low a barrier back to count as a hop."]}, {"charge": "−1", "start": {"hydrogen_is": "H on metal", "hydrogen": [{"nearest_O_Å": 2.473, "its_metals": "In at 1.86 Å (4 O), In at 2.02 Å (5 O)", "Bader_charge_e": -0.45}]}, "search": "22 relaxations at neighbouring places, 11 NEBs and 21 saddles", "ionising": "It can give electrons to the conduction band, as it becomes a hydroxyl. In r²SCAN the lowest such way found has its top 0.86 eV over the start. That is only an upper bound, and has no rate, since the band lies well over its true edge at this k-point.", "hops": [{"hop": "H moves among the metals", "saddles_on_the_way": 1, "H_moves_Å": [2.85], "film's_change": {"furthest_move": "O by 1.25 Å", "move_over_0.5_Å": "2 O", "bonds_broken": "1 Zn–O"}, "saddle": {"its_unstable_mode_moves_most": "H", "hydrogen": [{"nearest_O_Å": 2.043, "its_metals": "In at 1.77 Å (4 O), In at 2.02 Å (5 O)", "Bader_charge_e": -0.4}], "atoms_within_3.5_Å_of_the_moving_H_xyz": "H 0.00 0.00 0.00; In 0.26 1.43 -1.02; In -1.79 -0.09 0.93; O -0.08 -1.40 1.49; O -1.85 1.21 -0.73; O 2.26 0.67 -0.47; In 2.00 -0.35 1.62; O 1.62 1.61 2.15; O 1.36 -1.63 -2.40; O 0.24 1.04 -3.07; O -1.31 0.56 2.96; Ga 0.79 -3.00 1.15; O -3.02 -1.54 0.05", "imaginary_wavenumber_cm⁻¹": 309}, "end": {"hydrogen_is": "H on metal", "hydrogen": [{"nearest_O_Å": 2.515, "its_metals": "In at 1.97 Å (4 O), In at 2.00 Å (5 O)", "Bader_charge_e": -0.48}]}, "end_over_the_start_eV": {"r²SCAN": 0.03, "HSE06": 0.09, "DD-PBE0": 0.09, "HISS": 0.09}, "barrier_eV": {"r²SCAN": 0.56, "HSE06": 0.5, "DD-PBE0": 0.5, "HISS": 0.43, "HSE06, relaxed": 0.5}, "barrier's_range_across_methods": {"eV": 0.14, "percent_of_their_mean": 27}, "zero-point_change_eV": 0.01, "rates": {"100 °C": {"prefactor_THz": 3.8, "log10_of_the_rate_per_second": {"r²SCAN": 5.0, "HSE06": 5.8, "DD-PBE0": 5.9, "HISS": 6.8, "HSE06, relaxed": 5.8}, "range_in_decades": 1.8, "H's_rate_over_D's": 1.3}, "250 °C": {"prefactor_THz": 4.6, "log10_of_the_rate_per_second": {"r²SCAN": 7.2, "HSE06": 7.9, "DD-PBE0": 7.9, "HISS": 8.6, "HSE06, relaxed": 7.8}, "range_in_decades": 1.3, "H's_rate_over_D's": 1.3}, "400 °C": {"prefactor_THz": 5.0, "log10_of_the_rate_per_second": {"r²SCAN": 8.5, "HSE06": 9.0, "DD-PBE0": 9.0, "HISS": 9.5, "HSE06, relaxed": 8.9}, "range_in_decades": 1.0, "H's_rate_over_D's": 1.3}}, "notes": ["At the end, relaxing in HSE06 led to another structure, with a move of 0.5 Å, so that has no value."]}, {"hop": "H moves among the metals", "saddles_on_the_way": 1, "H_moves_Å": [3.86], "film's_change": {"furthest_move": "O by 1.57 Å", "move_over_0.5_Å": "4 O and 1 Zn", "bonds_broken": "1 Ga–O and 1 Zn–O", "bonds_made": "3 In–O"}, "saddle": {"its_unstable_mode_moves_most": "H", "hydrogen": [{"nearest_O_Å": 2.326, "its_metals": "In at 2.03 Å (5 O), In at 2.36 Å (5 O)", "Bader_charge_e": -0.48}], "atoms_within_3.5_Å_of_the_moving_H_xyz": "H 0.00 0.00 0.00; In 1.26 -0.15 1.59; O 1.04 1.92 0.80; In -1.06 2.02 0.59; O 0.05 -1.88 1.56; In -0.46 -2.37 -0.50; O -0.20 -1.28 -2.29; O -2.06 1.03 -1.43; O -2.32 -1.49 0.25; O -2.04 0.87 2.04; Ga -1.28 0.12 -2.85; Zn -1.84 -1.25 2.21; O 3.06 -0.57 0.62; In 1.69 -0.66 -2.77; In 1.88 2.56 -0.94; Ga -3.43 -0.10 -0.51", "imaginary_wavenumber_cm⁻¹": 246}, "end": {"hydrogen_is": "H on metal", "hydrogen": [{"nearest_O_Å": 2.525, "its_metals": "Ga at 1.64 Å (4 O), In at 1.94 Å (4 O)", "Bader_charge_e": -0.45}]}, "end_over_the_start_eV": {"r²SCAN": -0.41, "HSE06": -0.38, "DD-PBE0": -0.38, "HISS": -0.47, "HSE06, relaxed": -0.38}, "barrier_eV": {"r²SCAN": 0.98, "HSE06": 1.0, "DD-PBE0": 1.0, "HISS": 1.05, "HSE06, relaxed": 0.99}, "barrier's_range_across_methods": {"eV": 0.07, "percent_of_their_mean": 7}, "zero-point_change_eV": -0.06, "rates": {"100 °C": {"prefactor_THz": 33.0, "log10_of_the_rate_per_second": {"r²SCAN": 0.3, "HSE06": 0.1, "DD-PBE0": 0.0, "HISS": -0.6, "HSE06, relaxed": 0.2}, "range_in_decades": 0.9, "H's_rate_over_D's": 1.6}, "250 °C": {"prefactor_THz": 23.0, "log10_of_the_rate_per_second": {"r²SCAN": 3.9, "HSE06": 3.8, "DD-PBE0": 3.8, "HISS": 3.3, "HSE06, relaxed": 3.9}, "range_in_decades": 0.7, "H's_rate_over_D's": 1.4}, "400 °C": {"prefactor_THz": 20.0, "log10_of_the_rate_per_second": {"r²SCAN": 6.0, "HSE06": 5.8, "DD-PBE0": 5.8, "HISS": 5.4, "HSE06, relaxed": 5.9}, "range_in_decades": 0.5, "H's_rate_over_D's": 1.3}}}]}], "note_on_the_runs": "A run of rough relaxations has up to four, with the time of all and the steps of the longest.", "run_times": ["rough r²SCAN relaxations of a search, in our DFT code, 15 runs (175 atoms): 102 to 630 s each on 8 vCPUs (AMD EPYC).", "rough r²SCAN bands, with their saddles and descents, in our DFT code, 57 runs (175 atoms): 150 to 2,241 s each on 8 vCPUs (AMD EPYC).", "r²SCAN saddle search and single point, in our DFT code, 6 runs (175 atoms): 328 to 601 s each on 8 vCPUs (AMD EPYC).", "single points in HSE06, DD-PBE0, HISS, with the search for lower states, in our DFT code, 10 runs (175 atoms): 41 to 67 s each on one H200.", "HSE06 saddle search and single point, in our DFT code, 5 runs (175 atoms): 33 to 72 s each on one H200.", "r²SCAN relaxation and single point, in our DFT code, 5 runs (175 atoms): 248 to 325 s each on 8 vCPUs (AMD EPYC).", "HSE06 relaxation and single point, in our DFT code, 5 runs (175 atoms): 27 to 33 s each on one H200.", "the whole cell's rough r²SCAN force constants, by finite differences, in our DFT code, 7 runs (175 atoms): 191 to 249 s each on one H200.", "the whole cell's rough r²SCAN force constants, by finite differences, in our DFT code (175 atoms): 213 s on one H100.", "single points in r²SCAN, HSE06, DD-PBE0, HISS, with the search for lower states, in our DFT code, 2 runs (175 atoms): 46 to 62 s each on one H100."]}